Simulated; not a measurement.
{"formula": "MgF2", "space_group": "P4_2/mnm", "property": "the optical frequencies, with the atoms that move in each", "method": {"name": "lattice dynamics at Γ, starting from the crystal as relaxed in r²SCAN0", "program": "our DFT code", "run_in": "r²SCAN0", "as_run": ["Our DFT code calculated the vibrations at Γ by perturbation theory in r²SCAN0, for the relaxed crystal."], "in_general": "The harmonic frequencies at the zone centre of the primitive cell are calculated in the ground state's own method and magnetic order, for a metal or an insulator. They leave out the longitudinal shift, anharmonicity and the rest of the zone, so they can't show that a crystal is stable. Against 15 or more crystals' measurements, r²SCAN's and HSE06's highest frequency was typically 2 or 3% off, more if soft. Our DFT code gives the force constants, or VASP the forces on displaced atoms, from which our own scripts take them. The scripts impose the crystal's symmetry and the acoustic sum rule, and find the modes."}, "notes": ["Our DFT code calculated the vibrations at Γ by perturbation theory in r²SCAN0, for the relaxed crystal."], "structure": {"cell": {"a": 4.59, "c": 3.026}, "sites": [["Mg", "2a", 0, 0, 0], ["F", "4f", 0.303, 0.303, 0]], "relaxed_in": "r²SCAN0", "starting_structure": "a measured one from the Crystallography Open Database"}, "values": {"lowest_optical_vibration_at_Γ_in_cm⁻¹": 88, "highest_vibration_at_Γ_without_the_longitudinal_shift_in_cm⁻¹": 530}, "notes_on_the_results": {"notes": ["Optical vibrations at Γ in cm⁻¹, each with the element that has the largest share of its kinetic energy: 88 (100% F), 212 (55% Mg), 253 (×2, 71% F), 305 (×2, 100% F), 309 (100% F), 418 (61% Mg), 423 (100% F), 426 (×2, 98% Mg), 441 (55% F), 471 (×2, 65% F), 530 (100% F). In a polar crystal these are the transverse frequencies.", "Each element's frequency in cm⁻¹, if one of its atoms moved in every primitive cell, all in step, with the other atoms held, as a root mean square over sites and directions: Mg 357 and F 333. That leaves out the forces between an atom and its own copies, the nearest 3.0 Å away, so an atom that moved alone could be far faster. The root mean square of all the frequencies at Γ, with the three acoustic ones as zero, is 341 cm⁻¹."]}, "run_times": {"this_calculation": ["Our DFT code, r²SCAN0 DFPT Γ-point phonons with their ground state (6 atoms, 200 k-points): 96 s on 16 vCPUs (Intel Xeon)."]}}